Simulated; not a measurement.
{"formula": "Mg3Cd", "space_group": "P6_3/mmc", "property": "sound speeds, the Debye temperature, and rough estimates of the thermal conductivity", "method": {"name": "Christoffel's equation for sound, starting from the crystal as relaxed in r²SCAN+D4", "program": "dft", "run_in": "r²SCAN+D4", "by_quantity": ["Debye temperature, longitudinal speed of sound, transverse speed of sound: r²SCAN+D4, from the elastic constants"], "in_general": "The elastic constants, from strained cells in the ground state's own method, give the speeds and the Debye temperature. Cahill's model gives the conductivity of a glass, and Slack's formula a rough one for the crystal, with no scattering calculated and the anharmonicity guessed from Poisson's ratio. In our test on 51 measured crystals, with r²SCAN's elastic constants, Slack's was typically off by a factor of 2.6, either way. The ground state's own program gives the stresses. Our own scripts fit the elastic constants to them, and apply the published formulas."}, "structure": {"cell": {"a": 6.277, "c": 4.967}, "sites": [["Mg", "6h", 0.8315, 0.663, 0.25], ["Cd", "2c", "1/3", "2/3", 0.25]], "relaxed_in": "r²SCAN+D4", "starting_structure": "a calculated one from the Materials Project"}, "values": {"longitudinal_sound_speed_of_a_polycrystal_in_km/s": 4.74, "shear_sound_speed_of_a_polycrystal_in_km/s": 2.7, "Debye_mean_of_the_sound_speeds_in_km/s": 2.99, "highest_sound_speed_in_any_direction_in_km/s": 4.95, "lowest_sound_speed_in_any_direction_in_km/s": 2.42, "acoustic_impedance_of_a_polycrystal_in_MRayl": 17.2, "Debye_temperature_from_the_elastic_constants_in_K": 322, "least_lattice_thermal_conductivity_at_300_K_by_Cahill's_model_in_W/(m_K)": 0.68, "lattice_thermal_conductivity_at_300_K_by_Slack's_formula_in_W/(m_K)": null}, "notes_on_the_results": {"notes": ["Sound, from the elastic constants by the DFT code's r²SCAN+D4: in a polycrystal 4.74 km/s lengthwise and 2.70 in shear, from a bulk modulus of 46.5 GPa, a shear modulus of 26.4 GPa and a density of 3.63 g/cm³. Its acoustic impedance is 17.2 MRayl.", "The three waves' speeds in km/s are 4.58, 2.93 and 2.42 along a; 4.95, 2.93 and 2.93 along c. Over all directions they range from 2.42 to 4.95.", "Debye temperature: 322 K, from a mean speed of 2.99 km/s, which is over the single crystal's directions and weights the slowest waves most.", "Cahill's model gives 0.68 W/(m K) at 300 K for the conductivity that its lattice would have as a glass, which is roughly the least that it could have.", "In r²SCAN+D4 it is a metal, whose electrons carry and scatter heat, so Slack's estimate is left out.", "A scan of these strained cells with the program dftd4 found no sharp step in D4."]}, "run_times": {"this_calculation": ["r²SCAN+D4 relaxation in a fixed cell for the elastic constants, 5 runs (8 atoms, 1,694 k-points): from 11 s (3 steps) to 3.2 min (4 steps) on 16 vCPUs, summing to 5.9 min.", "dftd4, D4 dispersion coefficients under strain (8 atoms): 1 s on 4 vCPUs (AMD EPYC).", "Together these used 94 vCPU-minutes."]}}